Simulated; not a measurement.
{"guest": "Cl", "face": "NiAl(110)", "about": "Cl in place of Al, from the face inwards. That bears on whether it gathers at the face of a growing film of NiAl, or is buried in it. The face was cut from the crystal with a = 2.88 Å, with Al and Ni outermost.", "method": "Plane-wave PAW DFT in VASP 6.6.1, with its usual datasets at 450 eV. rev-vdW-DF2 made the structures, from the proposals of the learned potential PET-MAD. RPBE, BEEF-vdW and r²SCAN+rVV10 are single points on those, with all lengths scaled to each one's own lattice. The face is an ideal one, in a small cell with no other defect, and energies are electronic unless they say otherwise. The slab is Al36Ni36, 10.3 Å thick with its lowest 24 atoms held, in a cell of 0.70 nm² by 23.7 Å. Its k-mesh is 3×3 for structures and 4×4 shifted for energies, which are extrapolated from a Gaussian smearing of 0.2 eV, and have a dipole correction. The slab's runs have no spin, and each state was tested for a magnet from one start in rev-vdW-DF2. Against rev-vdW-DF2's, lengths are +1.3% in RPBE, +0.7% in BEEF-vdW, -0.7% in r²SCAN+rVV10. The guest is counted from HCl less ½ H2, in the gas, and the atom that it replaces from solid Al, which needn't be in equilibrium with this compound.", "search": "One Al atom was replaced in each of 3 of its planes. At each site, PET-MAD relaxed 32 starts up to 1.5 Å off the site, and DFT the lowest one or two that stayed within 2.4 Å of it and left the other atoms on theirs. Any structure in which whole planes of the film had slid was set aside, even if lower, since these values are for the unfaulted film. The guest may be lower between the atoms, on top of the face, or where a neighbour has filled the site, none of which is sought here, and nor is any barrier.", "known_errors": ["Our check against measurements, mostly quoted ones, had only lone atoms in pure metals, with no halogen and only two on a lattice site. It added the interstitials' zero-point energies. For the deepest H's energy against the enthalpy of solution in the bulk, in 14 cases (H), rev-vdW-DF2 was off by a mean 0.11 eV (24% of their mean size), and by 21% in the changes between them, which met our mark. The first figure is 42% in RPBE, 52% in BEEF-vdW and 23% in r²SCAN+rVV10. For the face's state against the deepest, beside the enthalpy of segregation, in 15 cases (C, S, Si and H), rev-vdW-DF2 was off by a mean 0.29 eV (23% of their mean size), and by 56% in the changes between them, which missed our mark. The first figure is 25% in RPBE, 25% in BEEF-vdW and 30% in r²SCAN+rVV10. Those on a lattice site were off by 0.70 eV (50%) and 0.75 eV (79%), against measurements that we had marked beforehand as weak.", "In random samples, the differences between a case's states and tops moved by a mean 0.01 eV (1% of their mean size) and at most 0.10 eV, in 174 cases, with two more k-points each way in rev-vdW-DF2. Lone atoms' formation energies then moved by a mean 0.01 eV (1% of their mean size) and at most 0.14 eV, in 171 cases. The Bader charges' grid wasn't tested.", "Our DFT code, a second code with its own datasets, differed on the energies between states and tops by a mean 0.02 eV (1% of their mean size) and at most 0.14 eV, in 122 cases, and in r²SCAN+rVV10 by a mean 0.02 eV (1% of their mean size) and at most 0.15 eV, in 122 cases. It didn't repeat the formation energies.", "On lattice sites, a larger slab moved those differences in rev-vdW-DF2 by a mean 0.11 eV (13% of their mean size) and at most 0.53 eV, in 18 cases, and the formation energies by a mean 0.09 eV (5% of their mean size) and at most 0.59 eV, in 20 cases.", "Between the atoms, a larger slab moved those differences in rev-vdW-DF2 by a mean 0.08 eV (4% of their mean size) and at most 0.37 eV, in 9 cases, and the formation energies by a mean 0.05 eV (4% of their mean size) and at most 0.20 eV, in 9 cases.", "With three times the starts, on the same potential, 1 of 119 states and 1 of 15 tops were new or over 0.05 eV lower."], "sites": [{"site_under_the_outermost_atoms_Å": 0.0, "outcome": "No minimum was found with the guest on that site. DFT's starts ended 2 with the guest over 2.4 Å from the site."}, {"site_under_the_outermost_atoms_Å": 2.1, "the_guest_lies": "in the site", "formation_energy_eV": {"rev-vdW-DF2": 4.05, "RPBE": 4.68, "BEEF-vdW": 4.43, "r²SCAN+rVV10": 4.69, "range": "0.64 eV, 14% of their mean size", "signs": "agree"}, "energy_over_that_at_4.2_Å_eV": {"rev-vdW-DF2": -0.17, "RPBE": -0.13, "BEEF-vdW": -0.12, "r²SCAN+rVV10": -0.23, "range": "0.11 eV, 68% of their mean size", "signs": "agree"}, "in_rev-vdW-DF2": {"move_off_the_site_Å": 0.65, "height_over_the_clean_face's_outermost_atoms_Å": -1.58, "nearest_neighbours_Å": {"Ni": [2.22, 2.22, 2.35, 2.35], "Al": [2.62]}, "bader_charge_e": -0.66, "largest_move_of_a_film_atom_Å": 0.35, "it_and_its_neighbours_Å": "Cl 0.00 0.00 -1.58; Ni -0.91 1.44 -0.15; Ni 0.19 -1.69 -0.15; Ni 1.10 2.00 -2.12; Ni 2.12 -0.85 -2.13; Al 1.69 0.60 0.33"}}, {"site_under_the_outermost_atoms_Å": 4.2, "the_guest_lies": "in the site", "formation_energy_eV": {"rev-vdW-DF2": 4.22, "RPBE": 4.82, "BEEF-vdW": 4.56, "r²SCAN+rVV10": 4.91, "range": "0.69 eV, 15% of their mean size", "signs": "agree"}, "in_rev-vdW-DF2": {"move_off_the_site_Å": 0.35, "height_over_the_clean_face's_outermost_atoms_Å": -3.87, "nearest_neighbours_Å": {"Ni": [2.4, 2.41, 2.46, 2.47, 2.74, 2.75, 2.82, 2.83], "Al": [2.67, 2.9, 2.92, 2.93]}, "bader_charge_e": -0.64, "largest_move_of_a_film_atom_Å": 0.15, "it_and_its_neighbours_Å": "Cl 0.00 0.00 -3.87; Ni 0.32 -1.49 -2.02; Ni -0.70 1.37 -2.02; Ni 1.30 2.07 -4.14; Ni 2.33 -0.79 -4.14; Al 1.80 0.64 -2.01; Ni -1.65 -2.17 -4.13; Ni -2.66 0.66 -4.13; Ni 0.32 -1.46 -6.27; Ni -0.67 1.35 -6.27; Al -2.13 -0.75 -2.07; Al 0.78 -2.80 -4.16; Al -1.16 2.68 -4.16"}}], "run_times": ["rev-vdW-DF2 single points on a crystal at several volumes in VASP, 2 runs (1 to 2 atoms): 364 to 381 s each on 16 vCPUs (AMD EPYC).", "RPBE single points on a crystal at several volumes in VASP, 2 runs (1 to 2 atoms): 19 to 28 s each on 16 vCPUs (AMD EPYC).", "BEEF-vdW single points on a crystal at several volumes in VASP, 2 runs (1 to 2 atoms): 347 to 385 s each on 16 vCPUs (AMD EPYC).", "r²SCAN+rVV10 single points on a crystal at several volumes in VASP, 2 runs (1 to 2 atoms): 86 to 100 s each on 16 vCPUs (AMD EPYC).", "a search with the learned potential PET-MAD, 4 runs (72 atoms): 53 to 131 s each on 16 vCPUs (AMD EPYC, Intel Xeon).", "rev-vdW-DF2 relaxation of a slab in VASP, with the learned potential PET-MAD choosing the steps, 6 runs (72 atoms): 704 to 3,428 s each on 16 vCPUs (AMD EPYC).", "rev-vdW-DF2 single point on a slab in VASP, with Bader's charges by critic2, 3 runs (72 atoms): 384 to 601 s each on 16 vCPUs (AMD EPYC, Intel Xeon).", "RPBE, BEEF-vdW and r²SCAN+rVV10 single points on a slab in VASP, 3 runs (72 atoms): 2,222 to 3,177 s each on 16 vCPUs (AMD EPYC).", "rev-vdW-DF2 test for spin in VASP, 3 runs (72 atoms): 1,102 to 2,852 s each on 16 vCPUs (AMD EPYC).", "rev-vdW-DF2 relaxation of a molecule, and its single points in four functionals, in VASP, 2 runs (2 atoms): 132 to 182 s each on 16 vCPUs (AMD EPYC)."]}